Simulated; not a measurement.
{"formula": "KDyS2", "space_group": "R-3m", "property": "point defect", "of": {"defect": "S vacancy"}, "method": {"name": "r²SCAN+rVV10 supercell at one k-point, searched from several starting structures in PBEsol, corrected for its size, and set against HSE06's band edges", "program": "VASP 6.6.1, with our DFT code for the band edges and the permittivity, and pydefect 0.10.1 for the correction", "known_error": "Seven anion vacancies' levels were 0.6 eV from measured ones on average; formation energies were 0.5 eV off for Schottky and Frenkel pairs, nearly all in halides, and a like calculation of neutral oxygen vacancies was 0.8 eV off."}, "notes": ["Charges from +2 to 0 were calculated, in a supercell of 48 atoms whose images lie 11.1 Å apart. There, at one mean-value k-point, away from Γ, VASP relaxed six defect structures with PBEsol, and then, with r²SCAN+rVV10, the best at each charge that the defect held. A relaxation stops, often at its first step in the second functional, once it is predicted to gain under 4 meV more in the first or 8 meV in the second, and that gain is counted. One that runs out of steps may have up to 50 meV left. The size correction (after Kumagai and Oba) uses a static permittivity of 6.9 to 13.2 by axis.", "The remaining notes are on the crystal's structure and ground state.", "Dy is calculated as trivalent, with its 4f electrons held in the core, so their moment and levels are left out. Its PAW file is pslibrary's, regenerated with an added f projector that was set by agreement with VASP.", "The gap in r²SCAN+rVV10 is usually too narrow, but the 4f levels that are left out, above all Pr's and Tb's, can really lie inside a wide gap, and make the real one narrower still."], "caution": "Some of these results are doubtful; see the notes after them.", "structure": {"cell": {"a": 4.016, "c": 21.791}, "sites": [["K", "3a", 0, 0, 0], ["Dy", "3b", 0, 0, 0.5], ["S", "6c", 0, 0, 0.2347]], "relaxed_in": "r²SCAN+rVV10", "starting_structure": "a measured one from the Crystallography Open Database"}, "values": {"host_band_gap_eV": 3.22, "stable_charges": [2, 1, 0], "further_charges_may_be_stable": true, "transition_levels": [{"charges": "+2/+1", "above_valence_band_eV": 1.8, "below_conduction_band_eV": 1.42}, {"charges": "+1/0", "above_valence_band_eV": 2.8, "below_conduction_band_eV": 0.41}], "formation_energy_with_fermi_level_at_valence_band_top_eV": {"+2": -3.35, "+1": -1.55, "0": 1.25}, "formation_energy_with_fermi_level_in_mid_gap_eV": -0.14, "growth_for_these_energies": {"favours_the_defect": "most", "chemical_potentials_from_elements_at_0_K_eV": {"S": -4.16}, "in_equilibrium_with": ["elemental K", "solid DyS from the Materials Project"]}, "opposite_growth": {"chemical_potentials_from_elements_at_0_K_eV": {"S": 0.0}, "in_equilibrium_with": ["elemental S"], "adds_to_formation_energy_eV": 4.16}, "unpaired_electrons": {"+2": 0, "+1": 1, "0": 0}, "capture_of_a_carrier": {"charge_before": 1, "captures": "hole", "zero_phonon_line_eV": 1.8, "relaxation_energy_eV": 0.79, "mean_phonon_energy_meV": 21, "huang_rhys_factor": 36.6, "classical_barrier_to_nonradiative_capture_eV": 0.33, "emission_peak_if_radiative_eV": 1.02, "emission_width_at_300_K_eV": 0.49}}, "ground_state": {"method": "r²SCAN+rVV10", "program": "our DFT code", "energy_above_hull_meV_per_atom": 0, "magnetic_order_without_4f_moments": "none"}, "notes_on_the_results": {"notes": ["Aligned by the mean electrostatic potential, HSE06's valence-band top lies 0.36 eV below r²SCAN+rVV10's, and its conduction-band bottom 0.22 eV above r²SCAN+rVV10's, whose gap is 2.64 eV with the supercell's settings. The 4f electrons of Dy are held in the core, so any band edge, level or trapping that they would bring is left out. Unless it is said below, a deep level stays put while those edges move, so its depth changes by that edge's shift.", "At a charge of +2, its 3 nearest Dy (at first 2.75 Å away) move about 0.3 Å outwards, and its 3 nearest K (at first 3.16 Å away) move about 0.15 Å outwards. At a charge of +1, with one unpaired electron and 62% of the atoms' spin on three Dy, its 3 nearest Dy (at first 2.75 Å away) move about 0.1 Å outwards, and its 3 nearest K (at first 3.16 Å away) move by under 0.05 Å on average. At a charge of 0, its 3 nearest Dy (at first 2.75 Å away) move about 0.05 Å inwards, and its 3 nearest K (at first 3.16 Å away) move about 0.05 Å inwards.", "At a charge of +1 the defect can capture a hole from the valence-band top, which frees 1.80 eV. The atoms then move, by 4.9 amu^½ Å in mass-weighted distance, and give 0.79 eV to phonons, so the emission peaks at 1.02 eV. Of that relaxation, 0.30 eV is the correction for the cell's size, mostly for the ions' polarisation beyond it. The motion and its forces are only those within the cell. By the forces that set off that motion, the phonons' mean energy is 21 meV, and so the Huang–Rhys factor is 37. That makes the band 0.31 eV wide at half its height in the cold, and 0.49 eV at 300 K. The two states' parabolas cross 0.33 eV up, which is the classical barrier to capture without light. Any error in HSE06's gap passes into these energies. Stiff modes rule the phonons' mean energy, so the Huang–Rhys factor is a lower bound. In our tests in GaN, this method's emission peaks were 0.15 to 0.9 eV too low.", "No run was made at a negative charge, since the search stops where PBEsol shows no level of the defect's own for more electrons, so such a state isn't ruled out.", "With the Fermi level less than 1.68 eV above the valence-band top its energy is below zero, so it would form until it had pushed the Fermi level back.", "HSE06 often makes so wide a gap too narrow, by a few tenths of an eV or, in the widest, by over 2 eV, so levels may lie further from one edge or both than is given, and one just inside the true gap may be missed. The edges' error also passes into the formation energies of charged states, and of those with a shallow or localised carrier.", "The remaining notes are on the crystal's structure and ground state.", "Learned potentials relaxed some other structures of this formula and put them higher, and DFT didn't calculate them, so one may still be lower."]}, "run_times": {"this_property": ["Our DFT code, r²SCAN single point, 2 runs (4 atoms): 6 s (108 k-points) and 8 s (400 k-points) on 4 vCPUs (AMD EPYC).", "Our DFT code, r²SCAN single point with band energies, 3 runs (4 atoms): from 6 s (108 k-points, bands at 8 k-points) to 8 s (108 k-points, bands at 68 k-points) on 4 vCPUs (AMD EPYC), summing to 20 s.", "Our DFT code, HSE06 single point (4 atoms, 108 k-points): 11 s on 16 vCPUs (AMD EPYC).", "Our DFT code, r²SCAN DFPT Γ-point phonons, permittivity and Born charges with their ground state (4 atoms, 108 k-points, 256-point k-mesh for the field's response in a reduced basis, 400-point k-mesh for the sum of the electric susceptibility): 2.8 min on 4 vCPUs (AMD EPYC).", "pydefect, finite-size charge corrections, 8 runs: 2 to 3 s each on 4 vCPUs (AMD EPYC), summing to 20 s.", "Its runs, timed or not, include those on the perfect crystal, and any on an element, but not those behind its hull of competing phases."]}}